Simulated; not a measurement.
{"material": "YCu₂ on GaN(0001)", "family": "contacts to nitride semiconductors", "design": {"semiconductor": "GaN", "face": "(0001)", "contact": "YCu2"}, "name": "YCu₂ on GaN(0001)", "semiconductor": "GaN", "semiconductor_face": "(0001)", "contact": "YCu2", "contact_structure": "relaxed from COD 2310298", "contact_space_group": "Imma", "spin": "none, so any magnetic order is left out", "terminating_element": null, "segregated_element": null, "method": "Periodic cells of alternating semiconductor and contact, each with two interfaces and its own orientation of the contact, which takes the strain. The learned potential PET-MAD chose each cell's endings and arrangement. Our DFT code then relaxed all but the semiconductor's middle in r²SCAN (PAW, 480 eV). A barrier joins r²SCAN's Fermi level to the bulk's HSE06 band edges through the electrostatic potential in that middle, with spin–orbit coupling in the valence edge. It is the named face's, and the interface energy is the mean of that face's and the opposite one's. The interface energy is against the bulk semiconductor and the strained contact, whose strain energy is the learned potential's, at the chemical potentials given, which are in the middle of any range that is left free, and against the pure element for any added atoms. That with no reservoir has each cell at the potentials that favour it least, of those that the two crystals allow. A relaxation has settled once its forces are under 0.12 eV/Å and the next step promises under 0.03 eV, or once they are under 0.35 eV/Å and two steps have gained under 0.03 eV.", "check_against_measurements": {"summary": "This method failed its comparison with measurements on such contacts. Against published electron barriers of 13 contacts on GaN and AlN, it was 1.16 eV off (root mean square), though studies of n-type and p-type layers differ by more than that among themselves. Within one study, the difference between two contacts was 1.00 eV off, which is worse than the 0.42 eV of predicting none. AlGaN₂, BN, most compounds and interface energies are unchecked. That comparison came before the search was made to favour stoichiometric faces, and a rerun of most of its cases was still worse than predicting none. The calculated gaps of GaN and AlN are 3.15 and 5.61 eV, against a measured 3.43 (Liu et al., MRS Proceedings) and 6.02 (Physical Review B 82, 075208, 2010). So these values are this method's, and aren't known to be a real contact's.", "properties": {}}, "notes": ["on this polar face the barrier is rough, as the potential's slope in the semiconductor's middle is followed in a straight line to the face", "every interface is clean and at 0 K; the search lets the outer 3 to 4 Å of each crystal mix, which for a reactive metal can take up most or all of the contact, as that may be only 11 Å thick", "the search is short and can miss the lowest arrangement, and the barriers have no image lowering or band bending", "the k-mesh is shifted to leave out the zone's centre, so states at a band's very edge aren't sampled; a negative barrier means that the Fermi level lies in the band, and its size is rough", "VASP supplied the band edges' small steps from the k-mesh to the true extrema, and the spin–orbit shift", "in choosing the cells, any more or less N than a stoichiometric face has was priced at whichever end of the semiconductor's range of chemical potentials favours it least", "the search could add or remove outer atoms, so the element that meets the contact needn't be the one that usually ends this face"], "caution": "Some of these results are doubtful; see the notes after them.", "electron_barrier_eV": 1.09, "hole_barrier_eV": 2.06, "hse06_band_gap_eV": 3.15, "interface_energy_J_per_m2": 0.06, "interface_energy_with_no_reservoir_J_per_m2": 0.78, "values_are": "means over the cells", "cells_without_a_result": 0, "barrier_standard_error_eV": 0.23, "barrier_standard_error_is": "from these cells' scatter", "chemical_potentials_against_the_elements_eV": {"Ga": -0.65, "N": -0.65, "Y": -0.39, "Cu": -0.19}, "cells": [{"contact_face": "(011)", "contact_strains_percent": [6.0, -2.4], "area_angstrom2": 44.0, "formula": "Cu18Ga43N46Y15", "electron_barrier_eV": 1.37, "hole_barrier_eV": 1.79, "interface_energy_J_per_m2": 0.17, "rough_electron_barrier_at_the_opposite_face_eV": 0.27, "depth_of_the_deepest_atom_whose_bonding_differs_from_the_bulks_angstrom": 5.1, "k_mesh": [6, 4, 1], "largest_force_eV_per_angstrom": 0.103, "relaxation_settled": true, "thickest_mixed_layer_angstrom": 3.0, "contact_atoms": 33, "contact_atoms_over_3.6_angstrom_from_the_semiconductors": 16, "structure_from_the_learned_potential": {"lattice_angstrom": [[0.0, 5.523, 0.0], [-7.971, -2.761, 0.0], [-2.786, -1.733, 38.326]], "species": ["Cu", "Cu", "Cu", "Y", "Y", "Cu", "N", "Cu", "Y", "Y", "Y", "N", "N", "N", "N", "N", "Ga", "Ga", "Ga", "Ga", "Ga", "N", "N", "N", "N", "N", "Ga", "Ga", "Ga", "Ga", "Ga", "N", "N", "N", "N", "N", "Ga", "Ga", "Ga", "Ga", "Ga", "N", "N", "N", "N", "N", "Ga", "Ga", "Ga", "Ga", "Ga", "N", "N", "N", "N", "N", "Ga", "Ga", "Ga", "Ga", "Ga", "N", "N", "N", "N", "N", "Ga", "Ga", "Ga", "Ga", "Ga", "N", "N", "N", "N", "N", "Ga", "Ga", "Ga", "Ga", "Ga", "Ga", "Ga", "Ga", "Ga", "N", "N", "N", "N", "N", "Ga", "Y", "Ga", "Y", "N", "N", "N", "N", "N", "Ga", "Y", "Y", "Ga", "Cu", "Y", "Y", "Cu", "Cu", "Cu", "Cu", "Cu", "Cu", "Cu", "Cu", "Y", "Y", "Y", "Y", "Cu", "Cu", "Cu", "Cu"], "cartesian_positions_angstrom": [[-0.556, 4.99, -16.069], [-4.386, 1.52, -15.467], [-2.808, 5.057, -15.076], [-5.92, 4.348, -15.572], [-1.389, 2.108, -15.281], [-6.694, 1.498, -14.541], [-7.616, -0.281, -13.883], [-3.875, 3.377, -13.888], [-4.285, 0.92, -12.558], [-0.922, 3.915, -12.63], [-6.609, -1.703, -12.432], [-7.986, 2.74, -10.85], [-4.817, 2.687, -10.837], [-6.334, -0.065, -10.814], [-3.177, 0.055, -10.744], [-1.574, 2.854, -10.69], [-4.723, -0.983, -10.064], [-6.385, 1.768, -10.07], [-3.148, 1.916, -10.032], [-0.049, 1.861, -10.024], [-1.631, 4.694, -9.962], [-4.771, -0.934, -8.132], [-6.383, 1.827, -8.139], [-3.185, 1.856, -8.105], [0.003, 1.834, -8.113], [-1.59, 4.626, -8.063], [-4.788, 2.756, -7.458], [-6.365, -0.009, -7.466], [-1.592, 2.768, -7.44], [-3.2, 0.015, -7.441], [-7.953, 2.761, -7.437], [-6.373, -0.001, -5.528], [-3.193, 0.004, -5.51], [-4.786, 2.76, -5.522], [0.006, 0.001, -5.508], [-1.591, 2.762, -5.51], [0.005, 1.844, -4.86], [-4.783, -0.922, -4.862], [-6.373, 1.838, -4.86], [-1.594, 4.606, -4.861], [-3.189, 1.845, -4.86], [0.0, 1.841, -2.917], [-4.783, -0.92, -2.917], [-6.377, 1.841, -2.917], [-1.594, 4.602, -2.917], [-3.188, 1.841, -2.917], [-6.377, 0.0, -2.277], [-3.188, 0.0, -2.277], [-4.783, 2.761, -2.277], [0.0, 0.0, -2.277], [-1.594, 2.761, -2.277], [-6.377, 0.0, -0.32], [-3.188, 0.0, -0.32], [-4.783, 2.761, -0.32], [0.0, 0.0, -0.32], [-1.594, 2.761, -0.32], [0.0, 1.841, 0.32], [-4.783, -0.92, 0.32], [-6.377, 1.841, 0.32], [-1.594, 4.602, 0.32], [-3.188, 1.841, 0.32], [0.0, 1.841, 2.277], [-4.783, -0.92, 2.277], [-6.377, 1.841, 2.277], [-1.594, 4.602, 2.277], [-3.188, 1.841, 2.277], [-6.377, 0.0, 2.917], [-3.188, 0.0, 2.917], [-4.783, 2.761, 2.917], [0.0, 0.0, 2.917], [-1.594, 2.761, 2.917], [-6.391, -0.008, 4.844], [-3.195, -0.031, 4.994], [-4.741, 2.775, 4.823], [-0.023, 0.031, 4.921], [-1.606, 2.769, 4.926], [-0.001, 1.885, 5.638], [-4.85, -0.948, 5.469], [-6.377, 1.838, 5.445], [-1.553, 4.592, 5.593], [-3.203, 1.838, 5.509], [-5.465, 2.314, 7.53], [-3.399, -0.209, 7.878], [-1.61, 2.476, 8.017], [-6.877, -0.223, 7.951], [-3.366, 1.687, 7.592], [-5.079, -1.142, 7.705], [-1.684, 4.438, 7.744], [-6.568, 1.531, 9.042], [-8.294, -1.104, 9.305], [-0.404, 5.15, 9.128], [-4.821, 2.931, 10.275], [-1.287, 1.397, 11.02], [-6.71, 0.295, 11.059], [-9.1, -3.34, 10.98], [-2.973, 2.225, 11.184], [-4.639, -0.726, 11.558], [-7.953, -0.851, 12.513], [-5.911, 2.111, 12.152], [-2.628, 4.031, 11.976], [-8.063, -3.002, 13.128], [-4.022, 1.062, 12.962], [-5.382, -1.736, 13.235], [-9.402, -0.165, 13.591], [-3.089, 3.666, 15.572], [-7.249, -0.288, 15.427], [-5.874, 2.68, 15.396], [-2.044, 0.936, 15.224], [-8.169, 2.489, 16.245], [-4.421, 0.789, 15.9], [-8.981, 0.742, 17.78], [-5.18, -1.095, 17.401], [-7.534, -1.258, 18.141], [-3.349, 3.374, 18.687], [-2.457, 0.643, 18.02], [-6.062, 1.626, 18.151], [-9.049, -0.12, 20.523], [-5.587, -1.3, 20.428], [-4.008, 1.644, 20.4], [-8.25, -2.931, 19.828], [-2.683, -0.455, 20.628], [-6.397, 1.496, 21.195]]}, "structure_relaxed_in_r2scan": {"lattice_angstrom": [[0.0, 5.523, 0.0], [-7.971, -2.761, 0.0], [-2.601, -1.577, 38.343]], "species": ["Cu", "Cu", "Cu", "Y", "Y", "Cu", "N", "Cu", "Y", "Y", "Y", "N", "N", "N", "N", "N", "Ga", "Ga", "Ga", "Ga", "Ga", "N", "N", "N", "N", "N", "Ga", "Ga", "Ga", "Ga", "Ga", "N", "N", "N", "N", "N", "Ga", "Ga", "Ga", "Ga", "Ga", "N", "N", "N", "N", "N", "Ga", "Ga", "Ga", "Ga", "Ga", "N", "N", "N", "N", "N", "Ga", "Ga", "Ga", "Ga", "Ga", "N", "N", "N", "N", "N", "Ga", "Ga", "Ga", "Ga", "Ga", "N", "N", "N", "N", "N", "Ga", "Ga", "Ga", "Ga", "Ga", "Ga", "Ga", "Ga", "Ga", "N", "N", "N", "N", "N", "Ga", "Y", "Ga", "Y", "N", "N", "N", "N", "N", "Ga", "Y", "Y", "Ga", "Cu", "Y", "Y", "Cu", "Cu", "Cu", "Cu", "Cu", "Cu", "Cu", "Cu", "Y", "Y", "Y", "Y", "Cu", "Cu", "Cu", "Cu"], "cartesian_positions_angstrom": [[-0.536, 5.039, -16.044], [-4.385, 1.541, -15.521], [-2.785, 5.108, -15.093], [-5.887, 4.259, -15.583], [-1.332, 2.165, -15.314], [-6.686, 1.42, -14.604], [-7.571, -0.298, -13.859], [-3.779, 3.427, -13.846], [-4.14, 0.866, -12.7], [-0.885, 3.864, -12.63], [-6.559, -1.72, -12.425], [-7.974, 2.734, -10.822], [-4.823, 2.706, -10.797], [-6.359, -0.074, -10.772], [-3.184, 0.058, -10.732], [-1.57, 2.843, -10.67], [-4.732, -0.965, -10.075], [-6.375, 1.764, -10.08], [-3.169, 1.913, -10.063], [-0.047, 1.844, -10.026], [-1.631, 4.685, -9.985], [-4.774, -0.93, -8.116], [-6.385, 1.824, -8.118], [-3.188, 1.855, -8.102], [-0.001, 1.829, -8.092], [-1.594, 4.624, -8.063], [-4.789, 2.756, -7.469], [-6.369, -0.011, -7.47], [-1.597, 2.766, -7.455], [-3.2, 0.016, -7.453], [-7.958, 2.755, -7.443], [-6.375, -0.002, -5.517], [-3.192, 0.003, -5.506], [-4.786, 2.76, -5.516], [0.004, -0.001, -5.501], [-1.593, 2.762, -5.508], [0.002, 1.842, -4.865], [-4.784, -0.923, -4.866], [-6.374, 1.837, -4.864], [-1.596, 4.604, -4.865], [-3.19, 1.844, -4.865], [0.0, 1.841, -2.917], [-4.783, -0.92, -2.917], [-6.377, 1.841, -2.917], [-1.594, 4.602, -2.917], [-3.188, 1.841, -2.917], [-6.377, 0.0, -2.277], [-3.188, 0.0, -2.277], [-4.783, 2.761, -2.277], [0.0, 0.0, -2.277], [-1.594, 2.761, -2.277], [-6.377, 0.0, -0.32], [-3.188, 0.0, -0.32], [-4.783, 2.761, -0.32], [0.0, 0.0, -0.32], [-1.594, 2.761, -0.32], [0.0, 1.841, 0.32], [-4.783, -0.92, 0.32], [-6.377, 1.841, 0.32], [-1.594, 4.602, 0.32], [-3.188, 1.841, 0.32], [0.0, 1.841, 2.277], [-4.783, -0.92, 2.277], [-6.377, 1.841, 2.277], [-1.594, 4.602, 2.277], [-3.188, 1.841, 2.277], [-6.377, 0.0, 2.917], [-3.188, 0.0, 2.917], [-4.783, 2.761, 2.917], [0.0, 0.0, 2.917], [-1.594, 2.761, 2.917], [-6.359, -0.013, 4.795], [-3.204, -0.033, 4.944], [-4.75, 2.773, 4.809], [-0.037, 0.019, 4.903], [-1.616, 2.764, 4.921], [0.025, 1.896, 5.579], [-4.834, -0.95, 5.541], [-6.393, 1.816, 5.436], [-1.593, 4.599, 5.639], [-3.221, 1.812, 5.527], [-5.462, 2.349, 7.504], [-3.508, -0.17, 8.387], [-1.876, 2.612, 8.153], [-6.949, -0.201, 7.817], [-3.466, 1.712, 7.559], [-5.182, -1.162, 7.567], [-1.713, 4.481, 7.678], [-6.566, 1.652, 8.988], [-8.376, -1.02, 9.119], [-0.411, 5.222, 8.997], [-4.739, 3.168, 10.18], [-1.2, 1.528, 10.91], [-6.57, 0.492, 10.986], [-8.96, -3.208, 10.934], [-2.89, 2.397, 11.046], [-4.536, -0.594, 11.658], [-7.907, -0.673, 12.33], [-5.784, 2.262, 12.118], [-2.492, 4.156, 11.857], [-7.936, -2.794, 13.038], [-3.88, 1.233, 12.88], [-5.228, -1.617, 13.23], [-9.257, -0.014, 13.556], [-2.92, 3.808, 15.561], [-7.114, -0.161, 15.44], [-5.75, 2.751, 15.313], [-1.885, 1.091, 15.186], [-8.044, 2.567, 16.174], [-4.245, 0.949, 15.865], [-8.84, 0.838, 17.754], [-4.999, -0.886, 17.419], [-7.341, -1.091, 18.172], [-3.206, 3.489, 18.65], [-2.265, 0.754, 17.993], [-5.89, 1.818, 18.124], [-8.936, -0.024, 20.523], [-5.392, -1.086, 20.413], [-3.866, 1.816, 20.374], [-8.056, -2.803, 19.836], [-2.487, -0.274, 20.625], [-6.21, 1.666, 21.193]]}}, {"contact_face": "(112)", "contact_strains_percent": [4.5, 1.8], "area_angstrom2": 44.0, "formula": "Cu19Ga42N45Y12", "electron_barrier_eV": 1.02, "hole_barrier_eV": 2.14, "interface_energy_J_per_m2": 0.11, "rough_electron_barrier_at_the_opposite_face_eV": 1.07, "k_mesh": [6, 4, 1], "largest_force_eV_per_angstrom": 0.104, "relaxation_settled": true, "thickest_mixed_layer_angstrom": 1.3, "contact_atoms": 31, "contact_atoms_over_3.6_angstrom_from_the_semiconductors": 18, "structure_from_the_learned_potential": {"lattice_angstrom": [[0.0, 5.523, 0.0], [-7.971, -2.761, 0.0], [-1.651, 1.257, 35.694]], "species": ["Y", "Cu", "Cu", "Cu", "Cu", "Y", "Cu", "Y", "N", "N", "N", "N", "N", "Y", "Ga", "Ga", "Ga", "Ga", "N", "N", "N", "N", "N", "Ga", "Ga", "Ga", "Ga", "Ga", "N", "N", "N", "N", "N", "Ga", "Ga", "Ga", "Ga", "Ga", "N", "N", "N", "N", "N", "Ga", "Ga", "Ga", "Ga", "Ga", "N", "N", "N", "N", "N", "Ga", "Ga", "Ga", "Ga", "Ga", "N", "N", "N", "N", "N", "Ga", "Ga", "Ga", "Ga", "Ga", "N", "N", "N", "N", "N", "Ga", "Ga", "Ga", "Ga", "Ga", "Ga", "N", "N", "N", "N", "Ga", "Ga", "Ga", "Ga", "N", "N", "N", "Y", "N", "Ga", "N", "Ga", "Ga", "N", "Y", "Cu", "Cu", "Cu", "Y", "Cu", "Cu", "Y", "Cu", "Cu", "Y", "Cu", "Cu", "Y", "Cu", "Cu", "Y", "Cu", "Cu", "Y", "Cu"], "cartesian_positions_angstrom": [[-2.449, 0.615, -14.938], [-7.154, -2.077, -15.012], [-5.356, -0.394, -14.498], [-2.13, 3.51, -13.528], [-0.151, 4.958, -13.107], [-5.062, 2.382, -12.941], [-3.796, -0.364, -12.688], [-7.733, -0.63, -12.447], [-7.65, -2.606, -11.1], [-3.469, 0.094, -10.898], [-1.493, 2.45, -10.87], [-4.748, 2.81, -10.743], [-6.491, 0.04, -10.655], [-1.566, 4.627, -10.409], [-3.188, 1.844, -10.163], [-6.322, 1.87, -10.092], [-4.892, -0.894, -10.096], [-7.951, -0.97, -9.844], [-3.18, 1.841, -8.171], [-6.384, 1.859, -8.131], [-4.784, -0.908, -8.131], [-1.579, 4.601, -8.098], [0.001, 1.815, -7.98], [-3.174, 0.005, -7.492], [-4.77, 2.771, -7.498], [-6.346, 0.02, -7.445], [-1.628, 2.779, -7.45], [-0.008, 5.476, -7.404], [-6.371, 0.007, -5.505], [-3.191, 0.004, -5.528], [-4.778, 2.762, -5.535], [0.006, -0.008, -5.476], [-1.602, 2.758, -5.504], [0.0, 1.845, -4.868], [-4.776, -0.922, -4.873], [-6.363, 1.844, -4.86], [-1.603, 4.602, -4.867], [-3.193, 1.838, -4.869], [0.0, 1.841, -2.917], [-4.783, -0.92, -2.917], [-6.377, 1.841, -2.917], [-1.594, 4.602, -2.917], [-3.188, 1.841, -2.917], [-6.377, 0.0, -2.277], [-3.188, 0.0, -2.277], [-4.783, 2.761, -2.277], [0.0, 0.0, -2.277], [-1.594, 2.761, -2.277], [-6.377, 0.0, -0.32], [-3.188, 0.0, -0.32], [-4.783, 2.761, -0.32], [0.0, 0.0, -0.32], [-1.594, 2.761, -0.32], [0.0, 1.841, 0.32], [-4.783, -0.92, 0.32], [-6.377, 1.841, 0.32], [-1.594, 4.602, 0.32], [-3.188, 1.841, 0.32], [0.0, 1.841, 2.277], [-4.783, -0.92, 2.277], [-6.377, 1.841, 2.277], [-1.594, 4.602, 2.277], [-3.188, 1.841, 2.277], [-6.377, 0.0, 2.917], [-3.188, 0.0, 2.917], [-4.783, 2.761, 2.917], [0.0, 0.0, 2.917], [-1.594, 2.761, 2.917], [-6.384, 0.002, 4.863], [-3.181, -0.006, 4.887], [-4.771, 2.751, 4.862], [-0.009, 0.0, 4.894], [-1.603, 2.771, 4.88], [-0.011, 1.856, 5.496], [-4.79, -0.929, 5.472], [-6.366, 1.844, 5.485], [-1.599, 4.595, 5.553], [-3.182, 1.834, 5.515], [-3.254, -0.013, 8.146], [-0.022, 1.873, 7.449], [-3.175, 1.82, 7.472], [-6.341, 1.846, 7.438], [-1.584, 4.586, 7.582], [-7.906, 2.803, 8.036], [-6.394, 0.013, 8.048], [-1.612, 2.702, 8.211], [-4.746, 2.756, 8.1], [-4.823, -0.946, 7.399], [-7.723, -2.558, 9.95], [-6.27, 0.13, 10.048], [-1.64, 4.862, 10.609], [-4.655, 2.891, 10.075], [-4.5, -0.667, 10.224], [-1.596, 2.613, 10.211], [-6.257, 1.984, 10.638], [0.156, 1.93, 10.822], [-3.657, -0.126, 11.945], [-3.298, 2.168, 11.739], [-0.547, 3.311, 12.813], [-6.806, 2.361, 12.949], [-2.383, -0.651, 13.411], [-5.539, -0.369, 13.233], [-0.57, 1.082, 13.534], [-5.248, 2.375, 14.717], [-0.174, 4.163, 15.351], [-3.633, 4.097, 15.316], [-7.183, -1.406, 15.655], [-2.541, 1.318, 15.752], [-5.36, 0.28, 16.125], [-2.253, 4.138, 17.309], [-5.122, 3.07, 17.55], [-0.373, 0.318, 17.694], [-4.052, 0.283, 18.253], [-7.257, 0.177, 18.448], [-2.176, 1.979, 18.551], [-6.978, 2.97, 19.81], [-1.834, 4.786, 19.998], [-5.19, -0.87, 20.244]]}, "structure_relaxed_in_r2scan": {"lattice_angstrom": [[0.0, 5.523, 0.0], [-7.971, -2.761, 0.0], [-1.666, 1.237, 35.695]], "species": ["Y", "Cu", "Cu", "Cu", "Cu", "Y", "Cu", "Y", "N", "N", "N", "N", "N", "Y", "Ga", "Ga", "Ga", "Ga", "N", "N", "N", "N", "N", "Ga", "Ga", "Ga", "Ga", "Ga", "N", "N", "N", "N", "N", "Ga", "Ga", "Ga", "Ga", "Ga", "N", "N", "N", "N", "N", "Ga", "Ga", "Ga", "Ga", "Ga", "N", "N", "N", "N", "N", "Ga", "Ga", "Ga", "Ga", "Ga", "N", "N", "N", "N", "N", "Ga", "Ga", "Ga", "Ga", "Ga", "N", "N", "N", "N", "N", "Ga", "Ga", "Ga", "Ga", "Ga", "Ga", "N", "N", "N", "N", "Ga", "Ga", "Ga", "Ga", "N", "N", "N", "Y", "N", "Ga", "N", "Ga", "Ga", "N", "Y", "Cu", "Cu", "Cu", "Y", "Cu", "Cu", "Y", "Cu", "Cu", "Y", "Cu", "Cu", "Y", "Cu", "Cu", "Y", "Cu", "Cu", "Y", "Cu"], "cartesian_positions_angstrom": [[-2.436, 0.606, -14.944], [-7.129, -2.069, -15.002], [-5.327, -0.386, -14.469], [-2.127, 3.522, -13.528], [-0.142, 4.961, -13.117], [-5.046, 2.392, -12.939], [-3.751, -0.339, -12.672], [-7.745, -0.63, -12.446], [-7.654, -2.603, -11.08], [-3.481, 0.099, -10.874], [-1.496, 2.45, -10.841], [-4.749, 2.809, -10.75], [-6.497, 0.04, -10.66], [-1.568, 4.628, -10.422], [-3.19, 1.847, -10.154], [-6.324, 1.867, -10.098], [-4.905, -0.894, -10.1], [-7.951, -0.978, -9.846], [-3.188, 1.842, -8.157], [-6.387, 1.855, -8.127], [-4.791, -0.912, -8.127], [-1.584, 4.602, -8.108], [-0.0, 1.816, -7.981], [-3.181, 0.002, -7.494], [-4.777, 2.768, -7.494], [-6.351, 0.018, -7.446], [-1.629, 2.777, -7.454], [-0.011, 5.477, -7.408], [-6.373, 0.006, -5.503], [-3.191, 0.003, -5.526], [-4.782, 2.762, -5.529], [0.003, -0.009, -5.476], [-1.602, 2.759, -5.503], [-0.002, 1.844, -4.87], [-4.778, -0.922, -4.874], [-6.367, 1.843, -4.86], [-1.604, 4.6, -4.866], [-3.194, 1.837, -4.872], [0.0, 1.841, -2.917], [-4.783, -0.92, -2.917], [-6.377, 1.841, -2.917], [-1.594, 4.602, -2.917], [-3.188, 1.841, -2.917], [-6.377, 0.0, -2.277], [-3.188, 0.0, -2.277], [-4.783, 2.761, -2.277], [0.0, 0.0, -2.277], [-1.594, 2.761, -2.277], [-6.377, 0.0, -0.32], [-3.188, 0.0, -0.32], [-4.783, 2.761, -0.32], [0.0, 0.0, -0.32], [-1.594, 2.761, -0.32], [0.0, 1.841, 0.32], [-4.783, -0.92, 0.32], [-6.377, 1.841, 0.32], [-1.594, 4.602, 0.32], [-3.188, 1.841, 0.32], [0.0, 1.841, 2.277], [-4.783, -0.92, 2.277], [-6.377, 1.841, 2.277], [-1.594, 4.602, 2.277], [-3.188, 1.841, 2.277], [-6.377, 0.0, 2.917], [-3.188, 0.0, 2.917], [-4.783, 2.761, 2.917], [0.0, 0.0, 2.917], [-1.594, 2.761, 2.917], [-6.386, 0.003, 4.859], [-3.179, -0.007, 4.882], [-4.773, 2.751, 4.858], [-0.01, 0.001, 4.89], [-1.602, 2.772, 4.878], [-0.012, 1.856, 5.499], [-4.791, -0.928, 5.471], [-6.367, 1.845, 5.487], [-1.597, 4.595, 5.558], [-3.182, 1.834, 5.512], [-3.262, -0.013, 8.13], [-0.02, 1.876, 7.45], [-3.178, 1.821, 7.466], [-6.345, 1.85, 7.436], [-1.584, 4.589, 7.576], [-7.903, 2.808, 8.053], [-6.395, 0.019, 8.051], [-1.613, 2.698, 8.214], [-4.748, 2.756, 8.101], [-4.828, -0.945, 7.394], [-7.729, -2.574, 9.972], [-6.264, 0.131, 10.029], [-1.648, 4.848, 10.6], [-4.643, 2.884, 10.055], [-4.516, -0.68, 10.225], [-1.591, 2.603, 10.208], [-6.245, 1.979, 10.664], [0.168, 1.933, 10.818], [-3.658, -0.126, 11.935], [-3.315, 2.166, 11.743], [-0.561, 3.296, 12.807], [-6.769, 2.359, 12.966], [-2.369, -0.638, 13.404], [-5.5, -0.341, 13.248], [-0.554, 1.083, 13.531], [-5.237, 2.419, 14.745], [-0.228, 4.205, 15.333], [-3.602, 4.136, 15.343], [-7.18, -1.396, 15.667], [-2.534, 1.364, 15.781], [-5.379, 0.312, 16.123], [-2.241, 4.123, 17.338], [-5.124, 3.07, 17.573], [-0.351, 0.298, 17.734], [-4.073, 0.269, 18.239], [-7.265, 0.178, 18.424], [-2.189, 1.963, 18.59], [-6.977, 2.935, 19.837], [-1.84, 4.77, 20.022], [-5.191, -0.923, 20.239]]}}, {"contact_face": "(001)", "contact_strains_percent": [6.5, -1.2], "area_angstrom2": 61.6, "formula": "Cu32Ga56N62Y22", "electron_barrier_eV": 0.48, "hole_barrier_eV": 2.67, "interface_energy_J_per_m2": -0.01, "rough_electron_barrier_at_the_opposite_face_eV": 0.76, "depth_of_the_deepest_atom_whose_bonding_differs_from_the_bulks_angstrom": 5.2, "k_mesh": [4, 4, 1], "largest_force_eV_per_angstrom": 0.116, "relaxation_settled": true, "thickest_mixed_layer_angstrom": 1.5, "contact_atoms": 54, "contact_atoms_over_3.6_angstrom_from_the_semiconductors": 29, "structure_from_the_learned_potential": {"lattice_angstrom": [[-1.594, 8.284, 0.0], [-6.377, -5.523, 0.0], [-0.465, 3.625, 38.637]], "species": ["Cu", "Cu", "Cu", "Cu", "Cu", "Cu", "Cu", "Cu", "N", "Y", "Y", "Y", "Y", "N", "N", "N", "N", "N", "N", "N", "Ga", "Ga", "Ga", "Ga", "Ga", "Ga", "Ga", "N", "N", "N", "N", "N", "N", "N", "Ga", "Ga", "Ga", "Ga", "Ga", "Ga", "Ga", "N", "N", "N", "N", "N", "N", "N", "Ga", "Ga", "Ga", "Ga", "Ga", "Ga", "Ga", "N", "N", "N", "N", "N", "N", "N", "Ga", "Ga", "Ga", "Ga", "Ga", "Ga", "Ga", "N", "N", "N", "N", "N", "N", "N", "Ga", "Ga", "Ga", "Ga", "Ga", "Ga", "Ga", "N", "N", "N", "N", "N", "N", "N", "Ga", "Ga", "Ga", "Ga", "Ga", "Ga", "Ga", "N", "N", "N", "N", "N", "N", "N", "Ga", "Ga", "Ga", "Ga", "Ga", "Ga", "Ga", "Ga", "Ga", "N", "N", "Ga", "N", "Ga", "N", "N", "Ga", "N", "Ga", "N", "Ga", "Y", "Y", "N", "N", "N", "Y", "N", "N", "Y", "Y", "Y", "Cu", "Cu", "Cu", "Cu", "Cu", "Cu", "Cu", "Cu", "Y", "Y", "Y", "Y", "Cu", "Cu", "Cu", "Cu", "Cu", "Cu", "Cu", "Cu", "Y", "Y", "Y", "Y", "Cu", "Cu", "Cu", "Cu", "Cu", "Cu", "Cu", "Cu", "Y", "Y", "Y", "Y"], "cartesian_positions_angstrom": [[-5.44, 2.871, -15.028], [-2.699, -0.38, -15.008], [-2.084, 5.488, -15.008], [-5.679, -3.26, -14.992], [-1.146, 1.182, -13.923], [-6.773, 1.226, -13.925], [-3.8, 4.25, -13.85], [-3.87, -2.163, -13.919], [-2.523, 2.74, -13.708], [-3.935, 1.281, -12.736], [-0.776, 3.809, -12.633], [-2.992, 6.912, -12.552], [-6.459, 3.742, -12.351], [-4.801, 2.725, -10.879], [-4.816, -2.836, -10.814], [-6.392, -0.096, -10.824], [-3.135, 0.028, -10.828], [-1.605, 8.258, -10.796], [-1.582, 2.835, -10.658], [-3.16, 5.618, -10.66], [-4.758, -0.96, -10.18], [-6.383, 1.721, -10.115], [-4.723, 4.622, -10.104], [-6.431, -3.679, -10.005], [-3.146, 1.894, -10.027], [-1.61, 4.66, -9.952], [-1.609, -0.834, -9.882], [-4.767, -0.924, -8.177], [-6.371, 1.828, -8.156], [-4.772, 4.598, -8.149], [-6.376, -3.693, -8.083], [-3.194, 1.848, -8.107], [-1.592, 4.611, -8.041], [-1.597, -0.898, -8.008], [-4.768, -2.753, -7.491], [-4.795, 2.767, -7.478], [-6.349, -0.003, -7.468], [-3.222, 0.013, -7.44], [-1.593, 2.758, -7.438], [-3.198, 5.516, -7.428], [-7.936, 2.757, -7.432], [-4.781, -2.754, -5.537], [-6.365, -0.006, -5.522], [-3.195, 0.006, -5.504], [-4.789, 2.763, -5.528], [0.013, -0.0, -5.502], [-1.589, 2.761, -5.504], [-3.199, 5.522, -5.496], [-6.369, -3.679, -4.865], [-1.592, 4.607, -4.866], [-4.78, -0.923, -4.86], [-6.37, 1.833, -4.861], [-1.593, -0.916, -4.864], [-3.191, 1.849, -4.864], [-4.792, 4.601, -4.864], [-6.377, -3.682, -2.917], [-1.594, 4.602, -2.917], [-4.783, -0.92, -2.917], [-6.377, 1.841, -2.917], [-1.594, -0.92, -2.917], [-3.188, 1.841, -2.917], [-4.783, 4.602, -2.917], [-4.783, -2.761, -2.277], [-6.377, 0.0, -2.277], [-3.188, 0.0, -2.277], [-4.783, 2.761, -2.277], [0.0, 0.0, -2.277], [-1.594, 2.761, -2.277], [-3.188, 5.522, -2.277], [-4.783, -2.761, -0.32], [-6.377, 0.0, -0.32], [-3.188, 0.0, -0.32], [-4.783, 2.761, -0.32], [0.0, 0.0, -0.32], [-1.594, 2.761, -0.32], [-3.188, 5.522, -0.32], [-6.377, -3.682, 0.32], [-1.594, 4.602, 0.32], [-4.783, -0.92, 0.32], [-6.377, 1.841, 0.32], [-1.594, -0.92, 0.32], [-3.188, 1.841, 0.32], [-4.783, 4.602, 0.32], [-6.377, -3.682, 2.277], [-1.594, 4.602, 2.277], [-4.783, -0.92, 2.277], [-6.377, 1.841, 2.277], [-1.594, -0.92, 2.277], [-3.188, 1.841, 2.277], [-4.783, 4.602, 2.277], [-4.783, -2.761, 2.917], [-6.377, 0.0, 2.917], [-3.188, 0.0, 2.917], [-4.783, 2.761, 2.917], [0.0, 0.0, 2.917], [-1.594, 2.761, 2.917], [-3.188, 5.522, 2.917], [-4.754, -2.768, 4.972], [-6.383, -0.007, 4.872], [-3.179, -0.055, 4.797], [-4.809, 2.765, 4.864], [-0.035, 0.043, 4.892], [-1.572, 2.779, 4.887], [-3.19, 5.491, 4.944], [-6.372, -3.642, 5.554], [-1.576, 4.592, 5.542], [-4.767, -0.894, 5.486], [-6.406, 1.84, 5.563], [-1.61, -0.928, 5.508], [-3.194, 1.846, 5.381], [-4.766, 4.539, 5.645], [-4.554, -2.459, 8.188], [-3.219, 0.868, 7.435], [-1.568, -0.778, 7.51], [-1.47, 4.622, 7.541], [-7.664, 2.638, 7.682], [-4.685, -0.607, 7.496], [-6.352, 0.386, 7.831], [-6.206, -3.617, 7.783], [-4.713, 4.541, 7.688], [-3.069, 5.501, 8.159], [-6.53, 1.9, 9.173], [-1.331, 2.998, 8.631], [-3.018, 1.856, 9.11], [-4.734, 2.838, 9.141], [-2.591, -0.582, 9.683], [-5.645, -4.07, 10.349], [-2.917, 5.862, 10.027], [-7.104, -2.236, 10.469], [-1.134, 0.309, 11.253], [-7.709, 1.267, 11.115], [-4.873, 3.215, 11.014], [-4.272, -2.115, 10.172], [-4.302, 5.178, 11.646], [-2.452, 2.301, 11.428], [-5.6, -1.186, 11.708], [-5.346, 2.514, 12.776], [-2.243, -0.463, 12.75], [-5.184, -3.661, 13.24], [-1.808, 4.888, 13.224], [-6.615, 0.933, 14.044], [-0.341, 0.25, 14.008], [-3.473, 3.511, 14.135], [-3.83, -1.882, 14.036], [-0.457, 3.317, 15.165], [-3.708, 0.744, 14.99], [-2.911, 6.176, 15.501], [-5.968, 3.363, 15.677], [-0.943, 0.734, 16.378], [-4.24, -1.882, 16.463], [-6.261, 0.413, 16.446], [-3.104, 3.232, 16.516], [-1.503, 4.617, 17.67], [-4.585, 1.689, 17.692], [-2.695, -0.428, 17.632], [-5.769, -3.356, 17.688], [-1.303, 7.486, 18.69], [-4.41, 4.82, 18.704], [-1.985, 2.04, 19.006], [-5.276, -0.792, 19.078], [-1.769, 4.913, 20.076], [-5.074, 2.266, 20.021], [-5.405, -3.78, 20.068], [-2.35, -0.872, 20.019], [-0.697, 0.448, 21.249], [-3.895, -2.308, 21.274], [-3.435, 3.61, 21.244], [-6.584, 0.798, 21.286], [-0.495, 3.355, 22.32], [-3.61, 0.71, 22.114], [-2.892, 6.208, 22.662], [-6.012, 3.333, 22.678]]}, "structure_relaxed_in_r2scan": {"lattice_angstrom": [[-1.594, 8.284, 0.0], [-6.377, -5.523, 0.0], [-0.432, 3.606, 38.641]], "species": ["Cu", "Cu", "Cu", "Cu", "Cu", "Cu", "Cu", "Cu", "N", "Y", "Y", "Y", "Y", "N", "N", "N", "N", "N", "N", "N", "Ga", "Ga", "Ga", "Ga", "Ga", "Ga", "Ga", "N", "N", "N", "N", "N", "N", "N", "Ga", "Ga", "Ga", "Ga", "Ga", "Ga", "Ga", "N", "N", "N", "N", "N", "N", "N", "Ga", "Ga", "Ga", "Ga", "Ga", "Ga", "Ga", "N", "N", "N", "N", "N", "N", "N", "Ga", "Ga", "Ga", "Ga", "Ga", "Ga", "Ga", "N", "N", "N", "N", "N", "N", "N", "Ga", "Ga", "Ga", "Ga", "Ga", "Ga", "Ga", "N", "N", "N", "N", "N", "N", "N", "Ga", "Ga", "Ga", "Ga", "Ga", "Ga", "Ga", "N", "N", "N", "N", "N", "N", "N", "Ga", "Ga", "Ga", "Ga", "Ga", "Ga", "Ga", "Ga", "Ga", "N", "N", "Ga", "N", "Ga", "N", "N", "Ga", "N", "Ga", "N", "Ga", "Y", "Y", "N", "N", "N", "Y", "N", "N", "Y", "Y", "Y", "Cu", "Cu", "Cu", "Cu", "Cu", "Cu", "Cu", "Cu", "Y", "Y", "Y", "Y", "Cu", "Cu", "Cu", "Cu", "Cu", "Cu", "Cu", "Cu", "Y", "Y", "Y", "Y", "Cu", "Cu", "Cu", "Cu", "Cu", "Cu", "Cu", "Cu", "Y", "Y", "Y", "Y"], "cartesian_positions_angstrom": [[-5.412, 2.822, -15.024], [-2.694, -0.396, -15.018], [-2.083, 5.491, -15.012], [-5.713, -3.229, -14.994], [-1.148, 1.155, -13.929], [-6.754, 1.197, -13.922], [-3.784, 4.235, -13.854], [-3.87, -2.176, -13.932], [-2.507, 2.741, -13.737], [-3.906, 1.273, -12.777], [-0.789, 3.795, -12.678], [-2.985, 6.876, -12.588], [-6.455, 3.744, -12.386], [-4.8, 2.725, -10.854], [-4.817, -2.84, -10.787], [-6.394, -0.086, -10.785], [-3.148, 0.031, -10.807], [-1.602, 8.263, -10.775], [-1.589, 2.83, -10.665], [-3.168, 5.617, -10.65], [-4.764, -0.96, -10.194], [-6.382, 1.733, -10.117], [-4.729, 4.615, -10.117], [-6.432, -3.679, -10.022], [-3.156, 1.889, -10.046], [-1.614, 4.655, -9.972], [-1.613, -0.836, -9.912], [-4.769, -0.932, -8.166], [-6.378, 1.823, -8.134], [-4.78, 4.596, -8.138], [-6.381, -3.693, -8.079], [-3.194, 1.846, -8.102], [-1.599, 4.615, -8.038], [-1.597, -0.896, -8.018], [-4.775, -2.757, -7.493], [-4.797, 2.763, -7.486], [-6.35, -0.012, -7.475], [-3.222, 0.007, -7.452], [-1.596, 2.762, -7.447], [-3.204, 5.52, -7.444], [-7.942, 2.759, -7.439], [-4.779, -2.762, -5.523], [-6.37, 0.003, -5.513], [-3.198, 0.004, -5.503], [-4.783, 2.765, -5.524], [0.009, -0.005, -5.492], [-1.599, 2.756, -5.497], [-3.192, 5.523, -5.497], [-6.372, -3.68, -4.872], [-1.59, 4.603, -4.874], [-4.785, -0.926, -4.869], [-6.367, 1.838, -4.868], [-1.599, -0.917, -4.871], [-3.196, 1.843, -4.868], [-4.786, 4.601, -4.871], [-6.377, -3.682, -2.917], [-1.594, 4.602, -2.917], [-4.783, -0.92, -2.917], [-6.377, 1.841, -2.917], [-1.594, -0.92, -2.917], [-3.188, 1.841, -2.917], [-4.783, 4.602, -2.917], [-4.783, -2.761, -2.277], [-6.377, 0.0, -2.277], [-3.188, 0.0, -2.277], [-4.783, 2.761, -2.277], [0.0, 0.0, -2.277], [-1.594, 2.761, -2.277], [-3.188, 5.522, -2.277], [-4.783, -2.761, -0.32], [-6.377, 0.0, -0.32], [-3.188, 0.0, -0.32], [-4.783, 2.761, -0.32], [0.0, 0.0, -0.32], [-1.594, 2.761, -0.32], [-3.188, 5.522, -0.32], [-6.377, -3.682, 0.32], [-1.594, 4.602, 0.32], [-4.783, -0.92, 0.32], [-6.377, 1.841, 0.32], [-1.594, -0.92, 0.32], [-3.188, 1.841, 0.32], [-4.783, 4.602, 0.32], [-6.377, -3.682, 2.277], [-1.594, 4.602, 2.277], [-4.783, -0.92, 2.277], [-6.377, 1.841, 2.277], [-1.594, -0.92, 2.277], [-3.188, 1.841, 2.277], [-4.783, 4.602, 2.277], [-4.783, -2.761, 2.917], [-6.377, 0.0, 2.917], [-3.188, 0.0, 2.917], [-4.783, 2.761, 2.917], [0.0, 0.0, 2.917], [-1.594, 2.761, 2.917], [-3.188, 5.522, 2.917], [-4.762, -2.758, 4.953], [-6.384, -0.007, 4.857], [-3.188, -0.04, 4.79], [-4.814, 2.773, 4.865], [-0.03, 0.053, 4.865], [-1.566, 2.779, 4.876], [-3.191, 5.51, 4.932], [-6.368, -3.632, 5.585], [-1.583, 4.594, 5.55], [-4.771, -0.886, 5.491], [-6.409, 1.847, 5.558], [-1.61, -0.911, 5.501], [-3.194, 1.861, 5.417], [-4.771, 4.557, 5.652], [-4.556, -2.477, 8.21], [-3.161, 0.8, 7.442], [-1.583, -0.748, 7.498], [-1.46, 4.654, 7.538], [-7.693, 2.667, 7.709], [-4.667, -0.607, 7.491], [-6.333, 0.35, 7.877], [-6.204, -3.608, 7.723], [-4.708, 4.568, 7.667], [-3.076, 5.513, 8.18], [-6.526, 1.902, 9.124], [-1.334, 2.983, 8.629], [-2.995, 1.833, 9.073], [-4.713, 2.821, 9.114], [-2.624, -0.574, 9.762], [-5.653, -4.064, 10.427], [-2.924, 5.881, 10.02], [-7.114, -2.255, 10.447], [-1.13, 0.302, 11.249], [-7.715, 1.265, 11.127], [-4.805, 3.198, 10.985], [-4.287, -2.124, 10.155], [-4.295, 5.168, 11.642], [-2.447, 2.293, 11.469], [-5.61, -1.216, 11.759], [-5.342, 2.505, 12.751], [-2.256, -0.477, 12.761], [-5.177, -3.683, 13.24], [-1.79, 4.867, 13.225], [-6.609, 0.931, 14.026], [-0.344, 0.237, 13.995], [-3.45, 3.47, 14.131], [-3.849, -1.911, 14.04], [-0.459, 3.271, 15.158], [-3.726, 0.694, 14.998], [-2.912, 6.172, 15.461], [-5.947, 3.36, 15.657], [-0.977, 0.723, 16.377], [-4.216, -1.956, 16.464], [-6.295, 0.423, 16.445], [-3.095, 3.191, 16.513], [-1.503, 4.598, 17.66], [-4.627, 1.698, 17.69], [-2.672, -0.492, 17.628], [-5.768, -3.401, 17.687], [-1.274, 7.476, 18.685], [-4.403, 4.794, 18.706], [-1.992, 2.017, 18.996], [-5.268, -0.829, 19.051], [-1.757, 4.892, 20.074], [-5.041, 2.221, 20.022], [-5.409, -3.788, 20.074], [-2.325, -0.908, 20.016], [-0.696, 0.431, 21.242], [-3.872, -2.335, 21.272], [-3.405, 3.575, 21.236], [-6.562, 0.774, 21.275], [-0.467, 3.352, 22.312], [-3.59, 0.649, 22.119], [-2.851, 6.186, 22.646], [-5.986, 3.304, 22.652]]}}, {"contact_face": "(101)", "contact_strains_percent": [6.5, 0.4], "area_angstrom2": 61.6, "formula": "Cu24Ga56N61Y18", "electron_barrier_eV": 1.5, "hole_barrier_eV": 1.65, "interface_energy_J_per_m2": -0.02, "rough_electron_barrier_at_the_opposite_face_eV": 0.42, "depth_of_the_deepest_atom_whose_bonding_differs_from_the_bulks_angstrom": 5.5, "k_mesh": [6, 2, 1], "largest_force_eV_per_angstrom": 0.069, "relaxation_settled": true, "thickest_mixed_layer_angstrom": 3.1, "contact_atoms": 42, "contact_atoms_over_3.6_angstrom_from_the_semiconductors": 23, "structure_from_the_learned_potential": {"lattice_angstrom": [[0.0, 5.523, 0.0], [-11.159, -2.761, 0.0], [-1.914, -2.676, 35.739]], "species": ["Cu", "Cu", "Cu", "Cu", "Cu", "Cu", "Cu", "Cu", "Y", "Y", "Y", "Y", "N", "N", "N", "N", "N", "N", "N", "Ga", "Ga", "Ga", "Ga", "Ga", "Ga", "Ga", "N", "N", "N", "N", "N", "N", "N", "Ga", "Ga", "Ga", "Ga", "Ga", "Ga", "Ga", "N", "N", "N", "N", "N", "N", "N", "Ga", "Ga", "Ga", "Ga", "Ga", "Ga", "Ga", "N", "N", "N", "N", "N", "N", "N", "Ga", "Ga", "Ga", "Ga", "Ga", "Ga", "Ga", "N", "N", "N", "N", "N", "N", "N", "Ga", "Ga", "Ga", "Ga", "Ga", "Ga", "Ga", "N", "N", "N", "N", "N", "N", "N", "Ga", "Ga", "Ga", "Ga", "Ga", "Ga", "Ga", "N", "N", "N", "N", "N", "N", "N", "Ga", "Ga", "Ga", "Ga", "Ga", "Ga", "Ga", "Ga", "N", "N", "Ga", "Ga", "N", "N", "Ga", "Y", "Ga", "N", "N", "N", "Ga", "Ga", "Y", "N", "N", "N", "N", "Y", "Y", "N", "Y", "Y", "Cu", "Cu", "Cu", "Cu", "Cu", "Cu", "Cu", "Cu", "Y", "Y", "Y", "Y", "Cu", "Cu", "Cu", "Cu", "Cu", "Cu", "Cu", "Cu", "Y", "Y", "Y", "Y"], "cartesian_positions_angstrom": [[-1.978, 2.435, -14.874], [-4.476, 0.436, -14.875], [-9.952, 2.082, -14.781], [-7.728, -1.987, -14.838], [-0.79, 0.616, -13.836], [-6.294, 1.73, -13.882], [-2.895, 4.466, -13.814], [-8.422, 0.403, -13.866], [-5.868, -1.144, -12.671], [-0.318, 3.6, -12.525], [-3.354, 1.62, -12.528], [-9.353, -1.958, -12.372], [-11.11, 2.654, -10.86], [-9.637, -0.105, -10.849], [-4.735, 2.836, -10.83], [-1.643, 2.763, -10.782], [-7.978, 2.779, -10.753], [-6.341, -0.032, -10.731], [-3.206, 0.153, -10.678], [-6.347, 1.849, -10.192], [-1.658, 4.662, -10.088], [-0.071, 1.75, -10.064], [-9.526, 1.717, -10.052], [-7.932, -0.902, -10.024], [-4.716, -0.868, -9.987], [-3.203, 1.945, -9.849], [-6.361, 1.852, -8.184], [-0.013, 1.817, -8.137], [-1.592, 4.608, -8.138], [-9.56, 1.81, -8.132], [-7.972, -0.915, -8.109], [-4.769, -0.912, -8.072], [-3.192, 1.87, -7.985], [-7.955, 2.748, -7.491], [-6.375, 0.032, -7.47], [-11.151, 2.744, -7.466], [-9.571, -0.022, -7.456], [-1.568, 2.783, -7.428], [-4.825, 2.777, -7.418], [-3.174, -0.005, -7.418], [-9.568, -0.006, -5.522], [-6.378, 0.007, -5.526], [-7.97, 2.757, -5.54], [-3.181, -0.001, -5.494], [-4.794, 2.765, -5.492], [0.005, -0.003, -5.528], [-1.582, 2.767, -5.502], [0.006, 1.836, -4.86], [-7.967, -0.925, -4.873], [-9.559, 1.838, -4.871], [-4.787, -0.913, -4.858], [-6.385, 1.84, -4.858], [-1.585, 4.606, -4.853], [-3.188, 1.848, -4.861], [0.0, 1.841, -2.917], [-7.971, -0.92, -2.917], [-9.565, 1.841, -2.917], [-4.783, -0.92, -2.917], [-6.377, 1.841, -2.917], [-1.594, 4.602, -2.917], [-3.188, 1.841, -2.917], [-9.565, 0.0, -2.277], [-6.377, 0.0, -2.277], [-7.971, 2.761, -2.277], [-3.188, 0.0, -2.277], [-4.783, 2.761, -2.277], [0.0, 0.0, -2.277], [-1.594, 2.761, -2.277], [-9.565, 0.0, -0.32], [-6.377, 0.0, -0.32], [-7.971, 2.761, -0.32], [-3.188, 0.0, -0.32], [-4.783, 2.761, -0.32], [0.0, 0.0, -0.32], [-1.594, 2.761, -0.32], [0.0, 1.841, 0.32], [-7.971, -0.92, 0.32], [-9.565, 1.841, 0.32], [-4.783, -0.92, 0.32], [-6.377, 1.841, 0.32], [-1.594, 4.602, 0.32], [-3.188, 1.841, 0.32], [0.0, 1.841, 2.277], [-7.971, -0.92, 2.277], [-9.565, 1.841, 2.277], [-4.783, -0.92, 2.277], [-6.377, 1.841, 2.277], [-1.594, 4.602, 2.277], [-3.188, 1.841, 2.277], [-9.565, 0.0, 2.917], [-6.377, 0.0, 2.917], [-7.971, 2.761, 2.917], [-3.188, 0.0, 2.917], [-4.783, 2.761, 2.917], [0.0, 0.0, 2.917], [-1.594, 2.761, 2.917], [-9.569, -0.003, 4.941], [-6.45, 0.005, 4.829], [-7.911, 2.778, 4.834], [-3.219, 0.025, 4.874], [-4.754, 2.742, 4.875], [-0.012, -0.028, 4.953], [-1.602, 2.766, 4.898], [-0.014, 1.837, 5.229], [-7.967, -0.947, 5.594], [-9.491, 1.867, 5.625], [-4.832, -0.934, 5.515], [-6.318, 1.81, 5.534], [-1.675, 4.614, 5.577], [-3.205, 1.852, 5.705], [-8.195, 2.278, 7.623], [-6.356, 1.504, 7.527], [-7.8, -1.248, 7.613], [-5.88, -0.451, 7.64], [-2.462, 4.257, 7.904], [-4.256, -1.03, 8.956], [-9.167, 1.457, 9.042], [-8.886, -0.473, 9.056], [-4.7, 2.203, 9.039], [-10.704, 2.355, 9.662], [-10.595, -1.272, 9.608], [-1.291, 4.259, 9.684], [-2.818, 1.557, 10.084], [-1.09, 2.315, 10.116], [-3.007, -0.321, 10.278], [-7.89, 1.786, 10.858], [-7.838, -0.59, 10.795], [-5.6, 1.808, 11.314], [-9.943, 2.196, 11.824], [-3.418, -0.974, 12.04], [-9.796, -1.061, 11.965], [-5.809, -0.545, 11.82], [-0.924, 2.294, 12.137], [-0.926, 4.493, 12.425], [-3.48, 2.203, 12.232], [-6.539, 2.222, 13.412], [-9.16, 1.605, 13.584], [-3.402, -0.33, 13.87], [-1.016, 1.709, 13.954], [-7.457, -0.051, 14.587], [-5.123, 1.032, 14.88], [0.171, -0.156, 15.014], [-1.838, 3.747, 15.136], [-4.89, -1.625, 15.892], [-10.294, -0.188, 15.932], [-2.372, 0.938, 16.334], [-7.946, 2.374, 16.052], [-10.906, -2.982, 17.396], [-5.37, 1.242, 17.266], [-2.019, 3.748, 17.485], [-7.487, -0.388, 17.113], [-3.985, -0.448, 18.444], [-9.395, 0.852, 18.433], [-6.217, 3.367, 18.409], [-0.501, 2.088, 18.517], [-3.606, 2.383, 19.478], [-9.058, -1.923, 19.373], [-1.077, 4.913, 19.905], [-6.63, 0.549, 19.763]]}, "structure_relaxed_in_r2scan": {"lattice_angstrom": [[0.0, 5.523, 0.0], [-11.159, -2.761, 0.0], [-1.988, -2.719, 35.69]], "species": ["Cu", "Cu", "Cu", "Cu", "Cu", "Cu", "Cu", "Cu", "Y", "Y", "Y", "Y", "N", "N", "N", "N", "N", "N", "N", "Ga", "Ga", "Ga", "Ga", "Ga", "Ga", "Ga", "N", "N", "N", "N", "N", "N", "N", "Ga", "Ga", "Ga", "Ga", "Ga", "Ga", "Ga", "N", "N", "N", "N", "N", "N", "N", "Ga", "Ga", "Ga", "Ga", "Ga", "Ga", "Ga", "N", "N", "N", "N", "N", "N", "N", "Ga", "Ga", "Ga", "Ga", "Ga", "Ga", "Ga", "N", "N", "N", "N", "N", "N", "N", "Ga", "Ga", "Ga", "Ga", "Ga", "Ga", "Ga", "N", "N", "N", "N", "N", "N", "N", "Ga", "Ga", "Ga", "Ga", "Ga", "Ga", "Ga", "N", "N", "N", "N", "N", "N", "N", "Ga", "Ga", "Ga", "Ga", "Ga", "Ga", "Ga", "Ga", "N", "N", "Ga", "Ga", "N", "N", "Ga", "Y", "Ga", "N", "N", "N", "Ga", "Ga", "Y", "N", "N", "N", "N", "Y", "Y", "N", "Y", "Y", "Cu", "Cu", "Cu", "Cu", "Cu", "Cu", "Cu", "Cu", "Y", "Y", "Y", "Y", "Cu", "Cu", "Cu", "Cu", "Cu", "Cu", "Cu", "Cu", "Y", "Y", "Y", "Y"], "cartesian_positions_angstrom": [[-1.995, 2.436, -14.842], [-4.492, 0.463, -14.868], [-10.01, 2.084, -14.796], [-7.731, -2.017, -14.886], [-0.77, 0.657, -13.825], [-6.314, 1.751, -13.857], [-2.984, 4.435, -13.798], [-8.48, 0.459, -13.85], [-5.907, -1.076, -12.738], [-0.356, 3.618, -12.565], [-3.394, 1.617, -12.53], [-9.346, -1.949, -12.424], [-11.113, 2.663, -10.832], [-9.638, -0.104, -10.82], [-4.734, 2.821, -10.8], [-1.642, 2.766, -10.76], [-7.99, 2.778, -10.745], [-6.349, -0.037, -10.726], [-3.204, 0.143, -10.654], [-6.356, 1.848, -10.212], [-1.652, 4.655, -10.087], [-0.064, 1.758, -10.071], [-9.537, 1.727, -10.066], [-7.946, -0.905, -10.036], [-4.726, -0.881, -10.009], [-3.201, 1.934, -9.858], [-6.366, 1.848, -8.174], [-0.016, 1.818, -8.12], [-1.594, 4.606, -8.12], [-9.563, 1.81, -8.122], [-7.975, -0.917, -8.1], [-4.774, -0.914, -8.069], [-3.193, 1.868, -7.981], [-7.958, 2.746, -7.5], [-6.377, 0.027, -7.48], [-11.153, 2.743, -7.471], [-9.573, -0.022, -7.463], [-1.573, 2.779, -7.431], [-4.826, 2.774, -7.429], [-3.181, -0.006, -7.428], [-9.569, -0.006, -5.516], [-6.38, 0.006, -5.522], [-7.972, 2.757, -5.535], [-3.183, -0.002, -5.49], [-4.795, 2.764, -5.49], [0.004, -0.004, -5.52], [-1.584, 2.766, -5.494], [0.005, 1.835, -4.862], [-7.969, -0.926, -4.876], [-9.56, 1.838, -4.872], [-4.79, -0.914, -4.862], [-6.387, 1.84, -4.862], [-1.587, 4.605, -4.856], [-3.191, 1.846, -4.865], [0.0, 1.841, -2.917], [-7.971, -0.92, -2.917], [-9.565, 1.841, -2.917], [-4.783, -0.92, -2.917], [-6.377, 1.841, -2.917], [-1.594, 4.602, -2.917], [-3.188, 1.841, -2.917], [-9.565, 0.0, -2.277], [-6.377, 0.0, -2.277], [-7.971, 2.761, -2.277], [-3.188, 0.0, -2.277], [-4.783, 2.761, -2.277], [0.0, 0.0, -2.277], [-1.594, 2.761, -2.277], [-9.565, 0.0, -0.32], [-6.377, 0.0, -0.32], [-7.971, 2.761, -0.32], [-3.188, 0.0, -0.32], [-4.783, 2.761, -0.32], [0.0, 0.0, -0.32], [-1.594, 2.761, -0.32], [0.0, 1.841, 0.32], [-7.971, -0.92, 0.32], [-9.565, 1.841, 0.32], [-4.783, -0.92, 0.32], [-6.377, 1.841, 0.32], [-1.594, 4.602, 0.32], [-3.188, 1.841, 0.32], [0.0, 1.841, 2.277], [-7.971, -0.92, 2.277], [-9.565, 1.841, 2.277], [-4.783, -0.92, 2.277], [-6.377, 1.841, 2.277], [-1.594, 4.602, 2.277], [-3.188, 1.841, 2.277], [-9.565, 0.0, 2.917], [-6.377, 0.0, 2.917], [-7.971, 2.761, 2.917], [-3.188, 0.0, 2.917], [-4.783, 2.761, 2.917], [0.0, 0.0, 2.917], [-1.594, 2.761, 2.917], [-9.552, -0.003, 4.9], [-6.421, -0.014, 4.837], [-7.904, 2.774, 4.817], [-3.202, 0.031, 4.9], [-4.766, 2.756, 4.886], [0.016, -0.007, 4.883], [-1.587, 2.778, 4.862], [0.009, 1.846, 5.186], [-7.966, -0.965, 5.593], [-9.497, 1.863, 5.604], [-4.825, -0.931, 5.637], [-6.343, 1.79, 5.548], [-1.602, 4.66, 5.582], [-3.191, 1.881, 5.609], [-8.295, 2.241, 7.636], [-6.45, 1.48, 7.523], [-7.931, -1.281, 7.6], [-6.043, -0.476, 7.778], [-2.186, 3.704, 7.727], [-5.049, -0.956, 9.422], [-9.315, 1.381, 9.015], [-9.095, -0.565, 9.016], [-4.941, 2.271, 9.048], [-10.884, 2.23, 9.62], [-10.825, -1.385, 9.566], [-1.508, 4.091, 9.588], [-3.089, 1.417, 10.053], [-1.34, 2.147, 10.099], [-3.292, -0.47, 10.114], [-8.122, 1.574, 10.892], [-8.136, -0.716, 10.8], [-5.866, 2.177, 11.343], [-10.186, 2.047, 11.76], [-3.527, -1.092, 11.979], [-10.05, -1.207, 11.907], [-5.992, -1.05, 11.488], [-1.17, 2.158, 12.101], [-1.172, 4.382, 12.38], [-3.66, 2.029, 12.196], [-6.614, 1.965, 13.246], [-9.385, 1.531, 13.547], [-3.671, -0.501, 13.792], [-1.142, 1.689, 13.941], [-7.623, 0.001, 14.561], [-5.277, 0.949, 14.892], [0.028, -0.169, 14.958], [-2.003, 3.702, 15.108], [-4.979, -1.697, 15.962], [-10.465, -0.175, 15.936], [-2.514, 0.873, 16.286], [-8.082, 2.39, 15.959], [-10.964, -2.99, 17.336], [-5.463, 1.209, 17.259], [-2.139, 3.673, 17.446], [-7.604, -0.416, 17.045], [-4.043, -0.469, 18.435], [-9.46, 0.827, 18.375], [-6.371, 3.3, 18.375], [-0.623, 2.033, 18.485], [-3.712, 2.359, 19.491], [-9.154, -1.962, 19.353], [-1.168, 4.875, 19.814], [-6.711, 0.491, 19.697]]}}], "notes_on_the_results": {"notes": ["in cells 1, 3 and 4 one or more of the contact's atoms have at least four N neighbours, as in their nitride, which the mixed layer's thickness can miss; the barrier is that of this reacted interface", "in cells 3 and 4 the two interfaces together hold much more N than the semiconductor's formula gives, as the search could add and remove atoms; a real contact with less N to draw on could have another barrier", "in 2 of its 4 cells the two crystals have mixed, so the interface isn't abrupt: the barrier there is that of the mixed layer found, and not of the contact's own crystal and face, and the interface energy includes the heat of that reaction, as far as this thin cell and short search let it go", "the search could add or remove atoms at the chemical potentials given, as if from a reservoir, and the interface energy includes what that gained; had the two crystals been their only source, with pure elements left over, the same cells would give 0.78 J/m², or less if those elements reacted in turn"]}, "run_times": ["structure search with the learned potential PET-MAD, 6 runs (118 to 172 atoms): 409 to 840 s each on 16 vCPUs (AMD EPYC, Intel Xeon).", "r²SCAN relaxation in our DFT code, 4 runs (118 to 172 atoms): 306 to 873 s each on 16 vCPUs (AMD EPYC, Intel Xeon).", "r²SCAN single point in our DFT code (122 atoms): 732 s on 16 vCPUs (AMD EPYC).", "r²SCAN single point in our DFT code, 3 runs (118 to 172 atoms): 150 to 240 s each on 16 vCPUs (AMD EPYC)."]}